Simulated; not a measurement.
{"defect": "a dangling bond on Si, backed by two N and one O", "passivant": "NH₂", "place": "4.1 Å into the amorphous Si₄O₅N₂ from interface 1, Si(001) under Si₄O₅N₂", "stack": "Si₄O₅N₂ on Si(001)", "series": ["one dangling bond's passivants (at H148, a dangling bond on Si, backed by two N and one O) in a stack of Si₄O₅N₂ on Si(001), by the passivant", "NH₂ on the dangling bonds in a stack of Si₄O₅N₂ on Si(001)"], "model": "The clean cell has 236 atoms and is 11.5 × 11.5 Å in the plane. It repeats 18 Å of Si and 11 Å of amorphous Si₄O₅N₂, with no vacuum. In the plane the Si has r²SCAN's lattice constant (a = 5.444 Å). The film is one small, fully bonded network of about 2.4 g/cm³, which stands in for the glass. The channel's atoms with one, two and three bonds to O or N number 4, 4 and 1 at interface 1, and 4, 5 and 3 at interface 2. The cell is one of 48 networks that were annealed by switching bonds under a model of springs, with six H atoms on chosen sorts of site. The learned potential PET-MAD relaxed the lowest, and r²SCAN chose among eight for a low energy, a clean gap, a small field in the channel and a usual density. The cell was aged until 47 anneals and pushes with PET-MAD proposed nothing that r²SCAN put 0.01 eV lower. r²SCAN then relaxed its atoms and its period. A real interface has many local structures, and this is only one.", "method": "Plane-wave PAW DFT in our DFT code, with waves that fade out about a cutoff of 510 eV and end at 561, the one k-point (¼, ¼, ¼) and 0.01 eV of Gaussian smearing. The meta-GGA r²SCAN and the screened hybrid HSE06 each relaxed all the atoms, at a fixed lattice. The learned potential PET-MAD, which knows no charge, relaxed 10 starts of the bare defect and 60 with the passivant, and proposed their forms. Rough neutral single points, and then the relaxed states' orbitals, suggested which charges could be stable with the Fermi level between about -1.6 and 2.7 eV on HSE06's scale below. No charge past ±4 was tried, nor past ±2 in a cell that differs from the clean one only by an O atom or an added H. r²SCAN relaxed the likeliest forms, and any that were built by rule, with the charge +1, 0 or −1 when bare and 0 with the passivant. In each charge that the passivated one held, it also relaxed any new form among the lowest two that another learned potential found from those forms and 32 or more distortions. For the passivated defect that search had two rounds, whose starts and forms are counted together, repeats included. The second had more and other distortions, and handed up to twice as many forms to r²SCAN. HSE06 relaxed the lowest of them, and further starts. Each charge's lowest state was then solved again with a free spin and a search for lower electronic states. A charge counts only if it stays at the defect, and its periodic images are removed by this study's own solution of Komsa and Pasquarello's model for layered dielectrics. The single points are only of the charges that HSE06 holds. So small a cell can't show a shallow level. A layer's band edges are calculated apart, in the same functional on a k-mesh, and lined up by the potential at its inner atoms. They are the bulk material's, and lack a thin layer's confinement, though a monolayer's are those of the lone sheet. A crystal's have r²SCAN's shift from spin–orbit coupling, which nothing else has, and a glass's lie in the tails of its bands. No energy has vibrations or temperature.", "known_errors": "Against 10 measured activation energies of H₂'s reaction with dangling bonds and of the H's loss, with zero-point terms, HSE06 was 0.35 eV off on average (16% of their size). That missed our marks, but beat predicting no change between like cases. The others' mean misses were: HISS 0.36 eV (17%), r²SCAN 0.39 eV (18%). At the Si and Ge of a channel, its barriers counted from H₂ in the gas were on average 0.33 eV too low (21%), and its energies to free an H atom 0.48 eV too high (18%). Some of the measured barriers count from H₂ dissolved in the oxide, which could move that first error by 0.1 eV (6%) either way. Those are all in Si, SiGe, SiC or SiO₂, and no other material's, passivant's or step's energy was checked. r²SCAN's anharmonic X–H stretches were on average 2.6% from 12 measured ones, some of them on free surfaces. That failed our check, as it did no better between like cases than predicting no change. Against 10 measured levels of dangling bonds at Si and SiC under SiO₂, HSE06 was 0.58 eV off on average (28% of the gap). That failed our check, as it did no better between like cases than predicting no change. On Si its +1/0 levels were on average 0.31 eV too low (28%), and its 0/−1 levels 0.13 eV too high (12%). On SiC those of a C adatom over a second-layer C, which may not be the measured centre, were 2.01 eV too high (62%). Against 46 measured levels of main-group defects in bulk crystals, placed in the middle of such stacks' channels, HSE06 gave a value for 43, and was 0.13 eV off on average (7% of the gap). That missed our marks, but beat predicting no change between like cases. Against 24 measured levels of transition metals placed likewise, HSE06 was 0.18 eV off on average (13% of the gap). That passed our check. Against 9 measured levels in insulators, which are less surely assigned, HSE06 gave a value for 7, and was 0.54 eV off on average (8% of the insulator's calculated gap), mostly too low. That missed our marks, but beat predicting no change between like cases. Against 36 measured valence offsets at insulators, HSE06 was 0.73 eV off on average (36% of their size), mostly too low. That missed our marks, but beat predicting no change between like cases. HSE06's isotropic hyperfine couplings were a median of 22% from 9 measured ones. That missed our marks, but beat predicting no change between like cases. A 4×4 k-mesh moved r²SCAN's formation energies of seven defects by up to 0.03 eV (about 1%) in a stack on Si that is 12 Å wide, and a Si vacancy's by 0.18 eV (about 5%) in one of 11 Å. The search for forms had one round unless the method says two, and it can miss a lower one, above all in a glass. After one round, a harder search put some charge over 0.1 eV lower in r²SCAN in 18 of 70 random defects, by 0.55 eV on average (19% of those formation energies) and up to 1.3. After two, a third round did so in 8 of 50 others, by 0.47 eV on average (23% of those formation energies) and up to 1.0. A state with fewer than two unpaired electrons had our DFT code's light search for lower electronic states, and its standard one lowered none of 180 such states. In 139 defects, VASP's r²SCAN levels on the same structures differed by 0.02 eV on average (0.8% of the first layer's HSE06 gap). In 73 cases drawn at random, a wider search from another seed found a passivated form over 0.1 eV lower in r²SCAN for 21, by up to 3.44 eV (74% of its binding energy). In 69 cases, VASP's r²SCAN binding energy on the same structures differed by 0.03 eV on average (0.5%).", "notes": ["The stack was built round an H atom at this site, so a larger passivant may have less room than one that was there as the insulator grew.", "In each charge the search preferred forms in which the passivant stays as a cap on that atom. One with other bonds can be lower.", "In HSE06 the passivant isn't only a cap, as it also bonds to other atoms: in charge 0, Si118. Such a charge's energies aren't those of one bond.", "Bare: The defect may have further levels in its own layer's wider gap, since a charge whose orbital lies in the bands of Si can't be kept on it here.", "Bare: At a level outside the gap of Si, one of the two charges would in time give its carrier to those bands. It stays at the defect here, since this thin cell's gap is wider or its own atoms hold it.", "With the passivant: No other charge was run, as no form had an orbital at the defect that could take one in that range. This cell can't show a shallow level.", "With the passivant: The defect may have further levels in its own layer's wider gap, since a charge whose orbital lies in the bands of Si can't be kept on it here."], "conventions": "Edges, levels and orbitals count from each functional's own valence edge of Si, where that layer comes nearest to the bare defect. A built-in field makes that edge vary with depth, which moves any energy that changes the charge. A binding energy is what it takes to remove the passivant, and a reaction energy is negative where passivation gives energy off. An energy at an edge or at mid-gap has the Fermi level there in Si, and each defect in its lowest held charge. Atoms keep their numbers in the clean stack, added ones follow those, and z runs across the layers. Each near atom is at its periodic image nearest the defect, so a bond may cross the cell's edge. An IAO charge is an atom's charge in our DFT code's intrinsic atomic orbitals.", "band_edges_eV": {"HSE06": {"Si": {"valence": 0.0, "conduction": 1.13}, "amorphous Si₄O₅N₂": {"valence": -2.36, "conduction": 3.64}}, "HISS": {"Si": {"valence": 0.0, "conduction": 1.41}, "amorphous Si₄O₅N₂": {"valence": -2.69, "conduction": 4.17}}, "TASK": {"Si": {"valence": 0.0, "conduction": 1.0}, "amorphous Si₄O₅N₂": {"valence": -2.26, "conduction": 4.36}}, "r²SCAN": {"Si": {"valence": 0.0, "conduction": 0.76}, "amorphous Si₄O₅N₂": {"valence": -1.97, "conduction": 3.07}}, "G₀W₀ from HSE06, in the bulk crystal, on HSE06's scale, with no like correction to the defect's levels": {"known_error": "G₀W₀'s edges aren't shown to be better than the hybrids'. It has no vertex terms or vibrations, its gap of Si is 1.41 eV, or 26% over the 1.12 measured at room temperature, and a start from r²SCAN made seven crystals' gaps 6 to 15% narrower.", "Si": {"valence": -0.55, "conduction": 0.86}}}, "binding_energy_eV": {"against a free NH₂ radical": {"with both in charge 0": {"HSE06": 2.77, "HISS": 2.84, "r²SCAN": 2.78}, "at the valence edge": {"HSE06": 2.77, "HISS": 2.79, "r²SCAN": 2.78}, "at mid-gap": {"HSE06": 2.77, "HISS": 2.84, "r²SCAN": 2.78}, "at the conduction edge": {"HSE06": 2.77, "HISS": 2.84, "r²SCAN": 2.78}}}, "reaction_energy_at_mid-gap_eV": {"exchanging atoms with N₂ molecules and H₂ molecules": {"HSE06": -1.29, "HISS": -1.49, "r²SCAN": -1.29}, "from NH₃, giving off 1/2 H₂": {"HSE06": -0.18, "HISS": -0.26, "r²SCAN": -0.3}}, "effect on the gap of Si": {"bare, it is neutral across the gap; with the passivant, it is neutral across the gap": ["HSE06", "r²SCAN"], "bare, it has a deep level in the gap; with the passivant, it is neutral across the gap": ["HISS"]}, "lowest_held_charges_as_the_Fermi_level_rises_through_that_gap": {"bare": {"HSE06": ["0"], "HISS": ["+1", "0"], "TASK": ["0"], "r²SCAN": ["0"]}, "passivated": {"HSE06": ["0"], "HISS": ["0"], "r²SCAN": ["0"]}}, "charge_transition_levels_eV": {"bare": {"+1/0": {"HSE06": -0.12, "HISS": 0.05, "TASK": -0.55, "r²SCAN": -0.46}, "0/−1": {"HSE06": 1.31, "HISS": 1.68, "TASK": 1.19, "r²SCAN": 1.07}}, "passivated": "No deep level was found."}, "agreement_of_the_functionals": {"spread_of_the_binding_energy_at_mid-gap": "0.07 eV, or 3% of HSE06's binding energy", "all_give_the_reaction_with_the_elements_one_sign": true, "all_give_one_effect_on_the_gap": false}, "bare_at_mid-gap_in_HSE06": [{"charge": "0", "net_spin_moment_mu_B": 1, "atoms": [{"atom": "Si147", "bonds_angstrom": {"O186": 1.632, "N140": 1.735, "N132": 1.782}, "bond_angles_degrees": [88.8, 110.2, 124.1], "iao_charge": 1.22, "iao_charge_in_the_clean_stack": 1.41}], "largest_move_of_a_host_atom_angstrom": {"within 5 Å": 1.08, "beyond": 0.09}, "hirshfeld_spins": {"Si147": 0.67}, "hyperfine_couplings_MHz": [{"atom": "Si147", "isotope": "Si-29", "isotropic": -1045.5, "principal_values": [-1158.6, -990.1, -987.8]}, {"atom": "O186", "isotope": "O-17", "isotropic": -111.1, "principal_values": [-132.0, -101.5, -99.6]}, {"atom": "N132", "isotope": "N-14", "isotropic": 31.8, "principal_values": [27.7, 28.0, 39.7]}, {"atom": "Si183", "isotope": "Si-29", "isotropic": -28.6, "principal_values": [-32.6, -26.6, -26.6]}], "localised_orbitals": [{"eV": -0.97, "spin": "up", "filling": 1.0, "share_on_the_near_atoms": 0.84, "largest_shares": {"Si147": 0.5, "N132": 0.1, "N140": 0.08, "O186": 0.08}}, {"eV": 2.08, "spin": "down", "filling": 0.0, "share_on_the_near_atoms": 0.43, "largest_shares": {"Si147": 0.26}}], "included_correction_for_periodic_images_eV": 0.0}], "passivated_in_HSE06": [{"charge": "0", "net_spin_moment_mu_B": 0, "atoms": [{"atom": "N237", "bonds_angstrom": {"H239": 1.013, "H238": 1.015, "Si147": 1.797, "Si118": 2.141}, "bond_angles_degrees": [105.9, 106.1, 107.9, 108.6, 111.9, 115.9], "iao_charge": -0.85}, {"atom": "H238", "bonds_angstrom": {"N237": 1.015}, "iao_charge": 0.32}, {"atom": "H239", "bonds_angstrom": {"N237": 1.013}, "iao_charge": 0.3}, {"atom": "Si147", "bonds_angstrom": {"O186": 1.624, "N140": 1.697, "N132": 1.773, "N237": 1.797}, "bond_angles_degrees": [90.0, 97.1, 104.9, 112.8, 115.8, 134.7], "iao_charge": 1.61, "iao_charge_in_the_clean_stack": 1.41}], "new_bonds_angstrom": {"Si118–N237": 2.14, "Si147–N237": 1.8, "N237–H238": 1.01, "N237–H239": 1.01}, "largest_move_of_a_host_atom_angstrom": {"within 5 Å": 0.35, "beyond": 0.09}, "included_correction_for_periodic_images_eV": -0.01, "near_atoms_angstrom": {"N237": [-0.18, -0.16, -0.29], "H239": [-1.0, 0.14, 0.21], "H238": [0.09, -1.05, 0.12], "Si147": [1.1, 1.08, -0.05], "O186": [1.08, 1.4, 1.54], "Si118": [-0.79, -0.5, -2.31], "O209": [-0.3, -0.64, 2.41], "N132": [0.75, 2.02, -1.51], "N140": [2.6, 0.62, -0.7], "N139": [0.93, -0.62, -2.56], "N134": [-1.72, 1.1, -2.04], "O212": [-2.3, -1.74, 0.77], "Si183": [0.79, 0.48, 2.9], "Si163": [1.85, 0.82, -2.3], "N129": [-1.48, -2.1, -1.81], "Si155": [-1.82, -1.23, 2.25], "Si180": [-0.82, 2.6, -2.0], "Si171": [-2.84, -1.9, -0.78], "O215": [2.67, -2.36, -1.23], "O185": [-3.59, -0.51, -1.08], "O200": [-2.73, 0.02, 2.69], "Si157": [-3.42, 0.83, -1.96], "Si167": [4.28, 0.67, -0.76]}}], "hydrogen's_vibrations_in_r²SCAN": {"charge": "0", "stretches_with_only_that_bond's_atoms_moving_per_cm": [{"bond": "N237–H239", "length_angstrom": 1.015, "with_H": {"harmonic": 3501, "anharmonic_fundamental": 3353}, "with_D": {"harmonic": 2558, "anharmonic_fundamental": 2479}}]}, "higher_forms_with_the_passivant": {"charge 0": {"HSE06": [{"eV_higher": 0.05, "net_spin_moment_mu_B": 0, "new_bonds_angstrom": {"Si147–N237": 1.7, "N237–H238": 1.01, "N237–H239": 1.0}}], "r²SCAN": [{"eV_higher": 0.14, "net_spin_moment_mu_B": 0, "new_bonds_angstrom": {"Si147–N237": 1.7, "N237–H238": 1.0, "N237–H239": 1.0}}]}}, "run_times": ["r²SCAN relaxation in our DFT code, 8 runs (235 to 236 atoms): 60 to 185 s each on 16 vCPUs (AMD EPYC).", "search of the defect's forms with the learned potential PET-MAD, 3 runs (235 to 238 atoms): 241 to 409 s each on 16 vCPUs (AMD EPYC, Intel Xeon).", "r²SCAN single point with a search for lower states in our DFT code, 4 runs (235 to 236 atoms): 84 to 131 s each on 16 vCPUs (AMD EPYC).", "r²SCAN rough single points on the proposed forms in our DFT code, 6 runs (235 to 238 atoms): 29 to 105 s each on 16 vCPUs (AMD EPYC, AMD EPYC 9755, Intel Xeon, Intel Xeon 6975P-C).", "HSE06 relaxation in our DFT code (236 atoms): 245 s on 16 vCPUs (AMD EPYC).", "HSE06 single point with a search for lower states in our DFT code, 4 runs (235 to 236 atoms): 29 to 38 s each on one H200.", "HSE06 relaxation in our DFT code, 3 runs (235 atoms): 14 to 23 s each on one H200.", "HISS single point with a search for lower states in our DFT code, 4 runs (235 to 236 atoms): 46 to 55 s each on one H200.", "TASK single point with a search for lower states in our DFT code, 4 runs (235 to 236 atoms): 90 to 179 s each on 16 vCPUs (AMD EPYC).", "r²SCAN relaxation in our DFT code, 9 runs (238 atoms): 11 to 24 s each on one H100.", "relaxations with a learned potential, and not DFT, 2 runs (238 atoms): 7 to 9 s each on one shared H100.", "r²SCAN single point with a search for lower states in our DFT code (238 atoms): 14 s on one H100.", "HSE06 relaxation in our DFT code, 2 runs (238 atoms): 16 s each on one H100.", "HSE06 single point with a search for lower states in our DFT code (238 atoms): 41 s on one H100.", "HISS single point with a search for lower states in our DFT code (238 atoms): 45 s on one H100.", "r²SCAN displacements of hydrogen in our DFT code (238 atoms): 207 s on 16 vCPUs (AMD EPYC)."]}